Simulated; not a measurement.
{"formula": "Mg2MnWO6", "space_group": "R3", "property": "effective masses", "method": {"name": "r²SCAN+U without spin–orbit coupling or phonons, as the bare bands' conductivity masses, averaged over each edge's carriers at 300 K", "program": "The DFT code and BoltzTraP2 26.3.1"}, "notes": ["A carrier's mass is the harmonic mean over directions.", "The distance to the next band is the least at one k-point, among the states within 0.1 eV of the edge.", "Spin–orbit coupling on its heavy atoms can change the masses markedly.", "The moments are held in their order, which a real crystal may have lost at 300 K. Another order, even of nearly the same energy, can halve or double a heavy mass.", "Values are capped at 50 mₑ. A heavier mass is only rough, and the interpolation's noise can make it far too light.", "These masses can depend strongly on the U, and with the same U two codes differed by a quarter in one of our tests. Real carriers in such a crystal may hop as small polarons, which are left out.", "The remaining notes are on the crystal's structure and ground state.", "In our tests on oxides of divalent Mn or Ni, the gap in r²SCAN with a U was mostly too narrow, by up to 1.8 eV.", "With spin–orbit coupling a gap in r²SCAN+U is usually too narrow, so it needn't be nearer the real one than the gap without.", "r²SCAN+U can choose the wrong magnetic order, or give one to a crystal that really has none."], "caution": "Some of these results are doubtful; see the notes after them.", "values": {"electron_mass_mₑ": 3.1, "electron_masses_by_direction_mₑ": {"in the ab plane": 2.2, "along c": 14}, "electron_density_of_states_mass_mₑ": 7.7, "effective_density_of_conduction_states_at_300_K_per_cm3": 5.3e+20, "distance_to_the_next_conduction_band_of_its_spin_eV": 0.05, "hole_mass_mₑ": 6.9, "hole_masses_by_direction_mₑ": {"in the ab plane": 4.7, "along c": "over 50"}, "hole_density_of_states_mass_mₑ": 12, "effective_density_of_valence_states_at_300_K_per_cm3": 1e+21, "distance_to_the_next_valence_band_of_its_spin_eV": 0.02}, "structure": {"cell": {"a": 5.182, "c": 14.025}, "sites": [["Mg", "3a", 0, 0, 0], ["Mg", "3a", 0, 0, 0.4999], ["Mn", "3a", 0, 0, 0.2167], ["W", "3a", 0, 0, 0.7035], ["O", "9b", 0.0035, 0.6424, 0.4338], ["O", "9b", 0.0077, 0.291, 0.6093]], "relaxed_in": "r²SCAN+U (U = 1.7 eV on Mn and 3 eV on W)", "starting_structure": "a calculated one from the Materials Project"}, "ground_state": {"method": "r²SCAN+U", "program": "dft", "energy_above_hull_meV_per_atom": 17, "magnetic_order": "antiferromagnetic"}, "notes_on_the_results": {"notes": ["Holes: 4.72 mₑ in the ab plane and 88 along c, with a harmonic mean of 6.89. Their density-of-states mass, with all bands and valleys, is 11.7 mₑ. At the edge's own wavevector, the next band of its spin lies 0.31 eV lower. Among the states within 0.1 eV of the edge, that vertical distance falls to about 0.02 eV.", "The magnetic cell is twice as large as the crystal's primitive cell. That folds the bands, so the next band can be the same one, brought from another wavevector."], "on_the_method": {"known_error": "We have no test on magnets or on bands as narrow as its electrons' and holes', whose masses depend strongly on the functional and the U, and whose real carriers often hop as small polarons."}}, "run_times": {"this_property": ["r²SCAN+U single point with band energies, 6 runs (20 atoms, 196 k-points, spin-polarised): from 14 s (bands at 1 k-point) to 91 s (bands at 320 k-points) on 16 vCPUs (AMD EPYC), summing to 5.2 min.", "BoltzTraP2, band interpolation and Boltzmann transport (20 atoms, 14 bands, 362 irreducible k-points): 8 s on 4 vCPUs (Intel Xeon).", "Together these used 83 vCPU-minutes."]}}